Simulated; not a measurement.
{"formula": "NaCuTiTeSe2", "space_group": "P2_1/m", "property": "Bader charges", "method": {"name": "r²SCAN, with Bader's analysis of the density", "program": "our DFT code", "known_error": "In our tests on over 100 crystals, our DFT code's and VASP's mean charges of an element differed by 0.01 e in the median, and by about 0.3 e at most, in perchlorates, where our DFT code's match a calculation with all the electrons."}, "notes": ["A Bader charge is not an oxidation state: in a salt it's usually smaller, and in an alloy it also counts how the atoms share the space.", "Our own script averages the atoms' charges, and gives any maximum of the density on a bond between two like atoms of a non-metal or metalloid to those atoms.", "Electrons between the atoms, as in an electride, count as an atom's unless the density has a maximum there.", "The values leave out spin–orbit coupling."], "caution": "The crystal's structure or ground state is in some doubt; see the notes after the results.", "values": {"mean_charges_e": {"Na": 0.87, "Cu": 0.2, "Ti": 1.68, "Te": -0.61, "Se": -1.07}, "mean_basin_volumes_Å3": {"Na": 9.9, "Cu": 13.8, "Ti": 10.2, "Te": 37.2, "Se": 31.4}}, "structure": {"cell": {"a": 8.011, "b": 3.751, "c": 9.367, "beta": 108}, "sites": [["Na", "2e", 0.2038, 0.25, 0.2235], ["Cu", "2e", 0.0774, 0.25, 0.5954], ["Ti", "2e", 0.6793, 0.25, 0.1595], ["Te", "2e", 0.7321, 0.25, 0.4655], ["Se", "2e", 0.106, 0.25, 0.8575], ["Se", "2e", 0.556, 0.25, 0.8648]], "relaxed_in": "r²SCAN", "starting_structure": "a calculated one from the Open Quantum Materials Database"}, "ground_state": {"method": "r²SCAN", "program": "our DFT code", "energy_above_hull_meV_per_atom": 0, "magnetic_order": "antiferromagnetic", "kind_of_order_is_decided_in_this_method": false}, "notes_on_the_results": {"notes": ["The remaining notes are on the crystal's structure and ground state.", "The magnetic order is undecided, since the lowest states are too close to rank with confidence. DFT often gives a metal weak moments that the real one lacks, so this one's may not be real.", "The ground state's bands, in r²SCAN, touch or overlap only slightly, and that functional can close a real gap."]}, "run_times": {"this_property": ["Our DFT code, r²SCAN single point with Bader charges (24 atoms, 168 k-points, spin-polarised): 3.1 min on 16 vCPUs (Intel Xeon)."]}}